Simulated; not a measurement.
{"formula": "Ca3Au2Al7", "space_group": "R-3m", "property": "optical response and colour of a metal", "method": {"name": "r²SCAN", "program": "dft", "known_error": "In our tests on 21 metals, its reflectance near 633 nm missed the measured one by 4 percentage points in the median, but by 19 to 28 in copper, TiN and AuAl₂, and in an earlier test by 38 in VN."}, "notes": ["The spectrum is that of independent particles, without local fields or spin–orbit coupling. The free electrons' damping isn't calculated, but taken as 0.1 eV. The transitions between bands are smeared by 0.1 eV, and their lifetimes, which would smooth peaks and dips, are left out.", "A reflectance is a flat surface's at normal incidence, and the colour is that of its mirror reflection in daylight. They and ε are means over polarisations. The film is free-standing and has that mean ε, and the sunlight is AM1.5G. The sphere is far smaller than the wavelength, and a value for a range is a mean over photon energy. The dip is the lowest clear local minimum from 390 to 750 nm, and its place is only rough.", "The lowest plasmon is taken as the first energy at which ε₁ rises through zero with an ε₂ under 2, or under 5 if that zero is sharp. The strongest peak of energy loss can lie far higher. Over 8 eV ε₁ often grazes zero, so the plasmon can be many eV wide, and another zero could have counted. Its energy hasn't been tested against measurement."], "structure": {"cell": {"a": 5.617, "c": 26.431}, "sites": [["Ca", "3a", 0, 0, 0], ["Ca", "6c", 0, 0, 0.1438], ["Au", "6c", 0, 0, 0.3359], ["Al", "3b", 0, 0, 0.5], ["Al", "18h", 0.1635, 0.8365, 0.2526]], "relaxed_in": "r²SCAN", "starting_structure": "a calculated one from the Alexandria database"}, "values": {"unscreened_plasma_energy_of_free_electrons_eV": 4.77, "least_unscreened_plasma_energy_over_polarisations_eV": 3.41, "polarisation_of_plasmon_and_onset": "across c", "lowest_plasmon_eV": 12.86, "interband_onset_eV": null, "reflectance_percent": {"450 nm": 57, "550 nm": 58, "633 nm": 63, "650 nm": 63}, "permittivity_at_633_nm": {"ε1": -8.3, "ε2": 20}, "dip_in_reflectance": {"wavelength_nm": 450, "reflectance_percent": 57}, "interband_ε2": {"0.5 eV": 87, "0.75 eV": 50, "1 eV": 34, "1.25 eV": 29, "1.5 eV": 22, "2 eV": 19, "3 eV": 14, "5 eV": 4.7}, "plasmonic_quality_−ε1/ε2_at_633_nm": 0.42, "colour_CIELAB": {"L*": 81, "a*": 2, "b*": 1, "C*": 2}, "sunlight_absorbed_by_an_opaque_piece_percent": 34, "daylight_through_a_10_nm_film_percent": 23, "width_of_hyperbolic_range_eV": 0.0, "absorption_of_a_small_sphere_in_water_um2_per_um3": {"400 to 700 nm": 16, "700 to 1350 nm": 4.9}, "mean_interband_ε2_from_800_to_2500_nm": 40}, "ground_state": {"method": "r²SCAN", "program": "dft", "energy_above_hull_meV_per_atom": 41, "magnetic_order": "none"}, "notes_on_the_results": {"notes": ["The free electrons' plasma energy is 4.77 eV (5.3 across c and 3.4 along c). The plasmon is given for light polarised across c, where the crystal conducts best. With the transitions between bands, the lowest plasmon lies at 12.86 eV, where that polarisation's ε₁ rises through zero and ε₂, with the free electrons' part, is 0.61.", "For light polarised across c, the ε₂ of the transitions between bands is already over 1 at 0.3 eV, the lowest energy that is looked at, so no onset is given. A clear window, in which it stays under 1 just above the plasmon, is looked for only where the plasmon lies under 5 eV.", "At 633 nm, depending on the polarisation, it reflects 62% across c and 65% along c, a contrast of 3 points.", "The absorption of a small sphere of it in water has no strong, clear peak between 0.5 and 5 eV, but rises to 107 μm² per μm³ by 5 eV. The sphere's plasmon needs ε₁ near −3.5 and a small ε₂.", "From 1.70 eV to 1.76 eV, ε₁ is negative for one polarisation and positive for another. But to count as hyperbolic it has to be larger in size than ε₂ in both, and no such range is 0.05 eV wide. Within that stretch it comes nearest at 1.72 eV, where ε is −7.8 + 20i across c and 0.44 + 28i along c."]}, "run_times": {"this_property": ["r²SCAN single point with independent-particle optics (12 atoms, 256 k-points, 132 bands, k·p interpolation between the k-points): 80 s on 4 vCPUs (AMD EPYC)."]}}